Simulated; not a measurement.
{"formula": "Cu3NbSe3S", "space_group": "R3m", "property": "large polarons", "method": {"name": "r²SCAN, by Fröhlich's model and Feynman's solution of it, from the band masses, the Born charges and the vibrations at Γ", "program": "dft", "known_error": "In our tests on six simple semiconductors and halides, the electrons' coupling lay within 20% of the value that follows from measurements in five (listed by Devreese, arXiv:cond-mat/0004497) and was half of it in CuCl (whose measured phonon we took from memory), and holes, edges of d or f bands and compounds of Pb, Bi or Po weren't tested."}, "notes": ["Spin–orbit coupling is left out. Where an edge is made of the levels of Se, other than s levels, it can change that carrier's mass severalfold, and the other values change with the mass.", "Masses are in electron masses, at the polar phonons' energy from each band edge, and α is the Fröhlich coupling. The model leaves out short-range forces, which can trap a carrier whatever its α.", "Here k is in the reciprocal vectors of the cell that is given.", "The remaining notes are on the crystal's structure and ground state.", "r²SCAN puts Cu's and Ag's filled d levels too high, so such a compound's gap is typically 0.6 to 1.1 eV too narrow, and can close."], "structure": {"cell": {"a": 7.883, "c": 9.884}, "sites": [["Cu", "9b", 0.1635, 0.8365, 0], ["Nb", "3a", 0, 0, 0.1702], ["Se", "9b", 0.1693, 0.8307, 0.2502], ["S", "3a", 0, 0, 0.9359]], "relaxed_in": "r²SCAN", "starting_structure": "a calculated one from the Open Quantum Materials Database"}, "values": {"electron_frohlich_coupling": 0.124, "electron_polaron_binding_meV": 4.6, "electron_polaron_mass_m_e": 1.2, "hole_frohlich_coupling": 0.098, "hole_polaron_binding_meV": 3.7, "hole_polaron_mass_m_e": 0.84, "mean_longitudinal_polar_phonon_meV": 37}, "ground_state": {"method": "r²SCAN", "program": "dft", "energy_above_hull_meV_per_atom": 0, "magnetic_order": "none"}, "notes_on_the_results": {"notes": ["ε∞ is 6.76 and ε₀ is 7.04, and 1/ε∞ − 1/ε₀, as a mean over directions, is 0.00590. The longitudinal polar modes that screen most lie between 22 and 52 meV.", "Electrons, at the zone-boundary point k = (0.5, 0, 0.5): the conductivity mass is 1.1, and α uses ⟨√m⟩² = 1.2. Summed over the polar modes, α is 0.12, and with a mean phonon of 38 meV the length √(ħ/2mω) is 9.3 Å. The polaron is bound by 4.6 meV, and its mass is 1.2.", "Holes, at the zone-boundary point k = (0, 0, 1.5): the conductivity mass is 0.83, and α uses ⟨√m⟩² = 0.74. Summed over the polar modes, α is 0.10, and with a mean phonon of 38 meV the length √(ħ/2mω) is 11.7 Å. The polaron is bound by 3.7 meV, and its mass is 0.84.", "Each band within 0.12 eV of an edge is calculated out to 0.4 Å⁻¹ from it, and interpolated smoothly between the calculated directions. The conductivity mass is from the carriers' mean squared speed in those bands, by Boltzmann's weights. Their kT is set to two fifths of the phonons' energy, so that a parabolic band's current would be carried at that energy.", "For the coupling and the range of masses, a band is taken as a parabola in each direction, which understates α and the polaron's mass where it flattens further out. Where it doesn't reach the phonons' energy, the parabola is fitted where it comes nearest to that, and is rough. In the coupling, a split-off band counts by its Boltzmann factor at 300 K, or is left out if it's over 0.04 eV away and flat in some direction. A polaron's mass is the conductivity mass times the factor that Feynman's whole solution gives for the ellipsoid that best fits its band."]}, "run_times": {"this_property": ["r²SCAN DFPT Γ-point phonons, permittivity and Born charges with their ground state (8 atoms, 108 k-points, further k-points of its own for the field's response): 30 s on 16 vCPUs (AMD EPYC).", "r²SCAN single point with band energies, 2 runs (8 atoms, 54 k-points): 24 s (bands at 56 k-points) and 33 s (bands at 98 k-points) on 4 vCPUs (AMD EPYC).", "Together these used 12 vCPU-minutes."]}}